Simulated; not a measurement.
{"formula": "RbCa2NpBr8", "space_group": "P2/m", "property": "refractive index and optical absorption", "method": {"name": "r²SCAN+rVV10 by independent particles, moved to HSE06's gap, without excitons, local fields, phonons or spin–orbit coupling", "program": "dft", "known_error": "We have no test on magnets, and in our tests on 54 other crystals with direct gaps over 1.2 eV, it missed the refractive index measured below the gap by 3% on average."}, "notes": ["In a magnet one shift for all transitions is crude, and those within an ion's own shell, which colour many such crystals, are missing. Its magnetic order, with its orbitals, has less symmetry than the given structure, and so adds to any difference between polarisations. Domains, or warmth, would average that part out. With Np, spin–orbit coupling could lower the edge by anything from almost nothing to about 1.2 eV, and no value from this spectrum is corrected for that. If p, d or f levels of Np form a band edge, spin–orbit coupling mixes them, which can brighten a weak or forbidden transition, though not one that parity forbids, and can shrink the spread between polarisations. r²SCAN+rVV10 misplaces the f levels of Np, so the transitions from or to them are unreliable.", "Spin–orbit coupling, which is left out, splits a partly filled f shell, and may change the gap and this spectrum markedly.", "The onsets share the error of HSE06's gap. We have no test on such magnets, and in our tests on four magnetic dioxides of actinides HSE06 missed the measured gap by 0.3 eV on average.", "The remaining notes are on the crystal's structure and ground state.", "A partly filled 5f shell has several states in r²SCAN, and a calculation can end in one that is up to 0.1 eV per atom above the lowest, with another gap and another ranking of the magnetic orders.", "The ground state's moments on neptunium are the spins alone, without the orbital moments that spin–orbit coupling brings. The real moments on neptunium, and their order, may be quite different, or they may vanish.", "r²SCAN puts the filled 5f levels of neptunium too high and the empty ones too low, so the real gap may be much wider than r²SCAN's, as it was by 1.5 to 2 eV in our tests of three dioxides.", "With spin–orbit coupling a gap in r²SCAN+rVV10 is usually too narrow, so it needn't be nearer the real one than the gap without.", "r²SCAN+rVV10 can choose the wrong magnetic order, or give one to a crystal that really has none."], "caution": "The crystal's structure or ground state is in some doubt; see the notes after the results.", "values": {"refractive_index_at_long_wavelengths": 1.72, "electronic_permittivity": 2.96, "refractive_index_at_589_nm": 1.75, "refractive_index_at_589_nm_by_polarisation": {"at 19° from c": 1.73, "along b": 1.75, "at 19° from a": 1.77}, "birefringence_at_long_wavelengths": 0.036, "birefringence_at_589_nm": 0.041, "abbe_number": 38, "onset_of_direct_absorption_at_1_per_μm_eV": 4.88, "onset_above_band_gap_eV": 1.12, "onset_of_direct_absorption_at_10_per_μm_eV": 5.1, "direct_absorption_at_589_nm_per_μm": 0, "efficiency_of_an_ideal_solar_cell_0.5_μm_thick_by_direct_absorption_percent": 0.0}, "structure": {"cell": {"a": 6.785, "b": 8.997, "c": 6.966, "beta": 90.51}, "sites": [["Rb", "1a", 0, 0, 0], ["Ca", "2l", 0.5, 0.2455, 0.5], ["Np", "1b", 0, 0.5, 0], ["Br", "2m", 0.2629, 0, 0.6156], ["Br", "2n", 0.2567, 0.5, 0.6567], ["Br", "4o", 0.265, 0.2815, 0.156]], "relaxed_in": "r²SCAN+rVV10", "starting_structure": "a calculated one from the Alexandria database"}, "ground_state": {"method": "r²SCAN+rVV10", "program": "dft", "energy_above_hull_meV_per_atom": 81, "magnetic_order": "antiferromagnetic", "kind_of_order_is_decided_in_this_method": false}, "notes_on_the_results": {"notes": ["Every transition is moved up by 1.88 eV, which makes the least direct gap 3.78 eV, as in HSE06. The band gap in HSE06 is 3.76 eV, and without phonons nothing is absorbed between the two.", "The transition across r²SCAN+rVV10's least direct gap is forbidden or nearly so: its Kane energy 2|p|²/m is under 0.01 eV. No transition at that point up to 3.0 eV higher has a mean Kane energy of 1 eV.", "Direct absorption that is under 1 per μm, but can still matter in a thick piece, begins at the least direct gap of 3.78 eV.", "Some polarisation reaches 1 per μm at 4.85 eV, and at 5.07 eV all of them do, a spread of 0.22 eV. The first polarisation lies nearly perpendicular to the bc plane and the last along b, 90° apart.", "Up to 11 eV, the mean ε₂, smoothed by 0.1 eV, has peaks of 1.1 at 5.2 eV, 4.3 at 8.6 eV and 4.1 at 10.2 eV.", "The remaining notes are on the crystal's structure and ground state.", "The magnetic order is undecided, since the states that were compared may fill their orbitals differently."]}, "run_times": {"this_property": ["HSE06 single point with band energies, 2 runs (24 atoms, 8 k-points, bands at 4 k-points, spin-polarised): 6.5 to 19 min each on 32 vCPUs.", "PBEsol+U single point, 2 runs (24 atoms, 6 k-points, spin-polarised): 18 s to 3.5 min each on 4 vCPUs (AMD EPYC).", "PBEsol+U search for the lowest filling of the orbitals (24 atoms, 6 k-points, spin-polarised, light settings): 3.7 min on 4 vCPUs (AMD EPYC).", "r²SCAN+rVV10 single point with independent-particle optics, 2 runs (24 atoms, 60 k-points, spin-polarised): 3.4 min (1 k-point for the optics, 93 empty bands) and 31 min (188 empty bands, k·p interpolation between the k-points) on 32 vCPUs.", "Together these used 32 vCPU-hours."]}}